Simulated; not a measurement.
{"formula": "PbTi3O7", "space_group": "P2_1/m", "property": "Raman spectrum", "method": {"name": "harmonic modes at Γ, from force constants, Born charges and Raman tensors by perturbation theory in r²SCAN, with Placzek's formula for a powder's areas at 532 nm and 300 K, off resonance", "program": "The DFT code, with our own scripts for the modes, their symmetries and their areas", "known_error": "In our tests on 40 insulators, half of 110 measured Raman lines were met within 1.4%, and nine in ten within 7%; the line of largest area was the one that is measured strongest in 8 of 10 crystals (whose spectra we took from memory), and no efficiency was set against a measured one."}, "notes": ["Strongest means of largest area. Widths aren't calculated, and a narrow line may stand taller.", "Only a few kinds of bond are examined in naming a mode's motion, so it may also stretch others.", "The vibrations are calculated without spin–orbit coupling, which can shift them with such heavy atoms.", "The remaining notes are on the crystal's structure and ground state.", "The gap in r²SCAN is typically 20 to 30% too narrow, by our tests."], "caution": "Some of these results are doubtful; see the notes after them.", "values": {"lines_allowed_by_symmetry": 33, "strongest_line_cm-1": 130, "strongest_line_percent_of_area": 11, "strongest_line_efficiency_1e-9_per_cm_per_sr": 650, "total_efficiency_1e-9_per_cm_per_sr": 6100, "lines": [{"frequency_cm-1": 53, "symmetry": "Bg", "area_percent_of_strongest": 19, "kinetic_energy_and_motion": "Pb 99%"}, {"frequency_cm-1": 57, "symmetry": "Ag", "area_percent_of_strongest": 22, "kinetic_energy_and_motion": "Pb 96%"}, {"frequency_cm-1": 95, "symmetry": "Ag", "area_percent_of_strongest": 13, "kinetic_energy_and_motion": "Pb 86%"}, {"frequency_cm-1": 126, "symmetry": "Ag", "area_percent_of_strongest": 25, "kinetic_energy_and_motion": "Ti 70%, O 20%"}, {"frequency_cm-1": 130, "symmetry": "Bg", "area_percent_of_strongest": 100, "kinetic_energy_and_motion": "Ti 87%"}, {"frequency_cm-1": 157, "symmetry": "Bg", "area_percent_of_strongest": 59, "kinetic_energy_and_motion": "Ti 94%"}, {"frequency_cm-1": 177, "symmetry": "Ag", "area_percent_of_strongest": 18, "kinetic_energy_and_motion": "O 80%, Ti 20%"}, {"frequency_cm-1": 188, "symmetry": "Bg", "area_percent_of_strongest": 53, "kinetic_energy_and_motion": "Ti 77%, O 23%"}, {"frequency_cm-1": 199, "symmetry": "Ag", "area_percent_of_strongest": 14, "kinetic_energy_and_motion": "Ti 70%, O 28%"}, {"frequency_cm-1": 215, "symmetry": "Ag", "area_percent_of_strongest": 6, "kinetic_energy_and_motion": "O 69%, Ti 31%"}, {"frequency_cm-1": 227, "symmetry": "Bg", "area_percent_of_strongest": 21, "kinetic_energy_and_motion": "O 91%"}, {"frequency_cm-1": 249, "symmetry": "Ag", "area_percent_of_strongest": 2, "kinetic_energy_and_motion": "Ti 65%, O 34%"}, {"frequency_cm-1": 250, "symmetry": "Bg", "area_percent_of_strongest": 61, "kinetic_energy_and_motion": "O 79%, Ti 21%"}, {"frequency_cm-1": 279, "symmetry": "Bg", "area_percent_of_strongest": 3, "kinetic_energy_and_motion": "O 95%"}, {"frequency_cm-1": 294, "symmetry": "Ag", "area_percent_of_strongest": 15, "kinetic_energy_and_motion": "O 72%, Ti 28%"}, {"frequency_cm-1": 298, "symmetry": "Ag", "area_percent_of_strongest": 17, "kinetic_energy_and_motion": "O 84%, Ti 16%"}, {"frequency_cm-1": 314, "symmetry": "Ag", "area_percent_of_strongest": 10, "kinetic_energy_and_motion": "O 75%, Ti 24%"}, {"frequency_cm-1": 325, "symmetry": "Ag", "area_percent_of_strongest": 18, "kinetic_energy_and_motion": "O 66%, Ti 33%; stretches Ti–O"}, {"frequency_cm-1": 327, "symmetry": "Bg", "area_percent_of_strongest": 39, "kinetic_energy_and_motion": "O 99%"}, {"frequency_cm-1": 361, "symmetry": "Ag", "area_percent_of_strongest": 13, "kinetic_energy_and_motion": "O 78%, Ti 22%"}, {"frequency_cm-1": 384, "symmetry": "Ag", "area_percent_of_strongest": 30, "kinetic_energy_and_motion": "Ti 67%, O 32%"}, {"frequency_cm-1": 421, "symmetry": "Ag", "area_percent_of_strongest": 46, "kinetic_energy_and_motion": "O 68%, Ti 32%; stretches Ti–O"}, {"frequency_cm-1": 424, "symmetry": "Bg", "area_percent_of_strongest": 21, "kinetic_energy_and_motion": "O 95%; stretches Ti–O"}, {"frequency_cm-1": 443, "symmetry": "Ag", "area_percent_of_strongest": 21, "kinetic_energy_and_motion": "O 93%; stretches Ti–O"}, {"frequency_cm-1": 463, "symmetry": "Ag", "area_percent_of_strongest": 28, "kinetic_energy_and_motion": "O 96%; stretches Ti–O"}, {"frequency_cm-1": 481, "symmetry": "Ag", "area_percent_of_strongest": 6, "kinetic_energy_and_motion": "O 90%"}, {"frequency_cm-1": 502, "symmetry": "Ag", "area_percent_of_strongest": 17, "kinetic_energy_and_motion": "O 77%, Ti 23%"}, {"frequency_cm-1": 581, "symmetry": "Ag", "area_percent_of_strongest": 27, "kinetic_energy_and_motion": "O 82%, Ti 18%; stretches Ti–O"}, {"frequency_cm-1": 603, "symmetry": "Bg", "area_percent_of_strongest": 31, "kinetic_energy_and_motion": "O 100%; stretches Ti–O"}, {"frequency_cm-1": 612, "symmetry": "Bg", "area_percent_of_strongest": 40, "kinetic_energy_and_motion": "O 99%; stretches Ti–O"}, {"frequency_cm-1": 670, "symmetry": "Ag", "area_percent_of_strongest": 100, "kinetic_energy_and_motion": "O 88%; stretches Ti–O"}, {"frequency_cm-1": 768, "symmetry": "Ag", "area_percent_of_strongest": 1, "kinetic_energy_and_motion": "O 82%, Ti 18%; stretches Ti–O"}, {"frequency_cm-1": 818, "symmetry": "Ag", "area_percent_of_strongest": 44, "kinetic_energy_and_motion": "O 85%, Ti 15%; stretches Ti–O"}], "optical_modes_by_where_symmetry_allows_them": {"Raman": "22Ag + 11Bg", "infrared": "10Au + 20Bu"}, "mean_electronic_permittivity": 5.94}, "structure": {"cell": {"a": 6.608, "b": 3.805, "c": 10.756, "beta": 98.2}, "sites": [["Pb", "2e", 0.0043, 0.25, 0.1503], ["Ti", "2e", 0.2537, 0.25, 0.6553], ["Ti", "2e", 0.5516, 0.25, 0.8986], ["Ti", "2e", 0.6942, 0.25, 0.5653], ["O", "2e", 0.2505, 0.25, 0.8237], ["O", "2e", 0.3556, 0.25, 0.4788], ["O", "2e", 0.4739, 0.25, 0.0732], ["O", "2e", 0.566, 0.25, 0.7143], ["O", "2e", 0.7444, 0.25, 0.383], ["O", "2e", 0.8324, 0.25, 0.9443], ["O", "2e", 0.9552, 0.25, 0.6291]], "relaxed_in": "r²SCAN", "starting_structure": "a calculated one from the Materials Project"}, "ground_state": {"method": "r²SCAN", "program": "dft", "energy_above_hull_meV_per_atom": 0, "magnetic_order": "none"}, "notes_on_the_results": {"notes": ["The line at 670 cm⁻¹ is 100% as strong as the strongest, so a small error could make them change places.", "In the vibration at 130 cm⁻¹, with the largest move of an atom taken as 0.1 Å, the first-order changes of length include −0.06 to +0.06 Å for Ti–O (1.76 to 2.10 Å long, and changing most at 1.95) and −0.04 to +0.04 Å for Pb–O (2.34 to 2.58 Å long, and changing most at 2.58).", "With a least direct gap of only 2.70 eV in r²SCAN, the Raman strengths are rough, and in our test a gap of 1.2 eV gave ZnO the wrong strongest line. They grow fast as a gap narrows, so any error in the gap shows in them, and a laser of 2.33 eV that is near the real gap, or above it, gives other strengths, by resonance.", "A separate calculation of its harmonic spectrum, by frozen waves, found no imaginary mode at its own wavevectors."]}, "run_times": {"this_property": ["r²SCAN DFPT Γ-point phonons, permittivity and Born charges with their ground state (22 atoms, 60 k-points, further k-points of its own for the field's response): 64 s on 16 vCPUs (AMD EPYC).", "r²SCAN DFPT Raman tensors and χ⁽²⁾ with their ground state (22 atoms, 72 k-points, further k-points of its own for the field's response): 4.0 min on 16 vCPUs (AMD EPYC).", "Together these used 81 vCPU-minutes."]}}